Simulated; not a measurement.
{"formula": "CsBa2PaS5", "space_group": "Immm", "property": "orbital make-up of the electronic states", "method": {"name": "r²SCAN+rVV10, with Löwdin's projections of the states", "program": "our DFT code", "known_error": "In our tests on 61 crystals, our DFT code and VASP agreed within 0.05 eV on a centre and 1 point on a share nine times in ten, but another choice of orbitals often changes a share by 10 to 60% of itself, and typically moves a centre by 0.1 eV, or by 0.3 for an early metal's d and 0.7 for a metal's p."}, "notes": ["Our DFT code projects the states on free atoms' orbitals, made orthogonal by Löwdin's method, and our own script averages over energy, so counts and shares are approximate.", "A shell's centre is the mean energy of the middle 80% of its filled states, over all its element's atoms, and its marks are the means around their 10% and 90% points. Its count includes its share of the bonds, so a formally empty shell has one too.", "Energies are from the valence-band top, and states are counted down to −12 eV, or −17 for Cs 5p, Ba 5p, Pa 6d and S 3p. A shell may have gaps between its marks, so its centre is a mean and needn't be a level. Weight in a distant band can pull a mark far out, and the centre too.", "In reality the 5f states of Pa are much changed by spin–orbit coupling and by correlation, which are left out, so their figures are only a rough guide.", "The shares of the highest filled and the lowest empty state are means over any states that are degenerate with them. Those within 0.3 eV can differ, since a flatter band nearby can outweigh that state.", "The rest of the states lies in shells that aren't named, such as most elements' outer s, or in no orbital, as between the atoms. Most metals' empty p shells aren't projected on, so their neighbours' counts and shares take in part of that weight.", "The empty d shell of Ba is projected on for the shares, and not for the counts.", "The empty d shell of Cs isn't projected on, so the other atoms' shares take in part of that weight.", "The d shells of Ba and Pa are wide enough to take in part of the neighbours' states, so their weight in the filled states can be too high.", "These states are calculated without spin–orbit coupling, which would split Ba 5p and Cs 5p.", "The remaining notes are on the crystal's structure and ground state.", "Few compounds of Pa have been made, so a missing competing phase is likelier than usual.", "The gap in r²SCAN+rVV10 is typically 20 to 30% too narrow, by our tests.", "With spin–orbit coupling a gap in r²SCAN+rVV10 is usually too narrow, so it needn't be nearer the real one than the gap without."], "structure": {"cell": {"a": 5.199, "b": 7.716, "c": 14.744}, "sites": [["Cs", "2a", 0, 0, 0], ["Ba", "4j", 0.5, 0, 0.2864], ["Pa", "2c", 0.5, 0.5, 0], ["S", "2d", 0.5, 0, 0.5], ["S", "8l", 0, 0.2288, 0.3674]], "relaxed_in": "r²SCAN+rVV10", "starting_structure": "a calculated one from the Alexandria database"}, "values": {"filled_shells": {"Cs 5p": {"electrons_per_atom": 6.0, "centre_eV": -7.74, "lower_mark_eV": -7.8, "upper_mark_eV": -7.6}, "Ba 5p": {"electrons_per_atom": 6.0, "centre_eV": -12.18, "lower_mark_eV": -12.7, "upper_mark_eV": -10.9}, "Pa 6d": {"electrons_per_atom": 2.9, "centre_eV": null, "lower_mark_eV": null, "upper_mark_eV": -1.8}, "Pa 5f": {"electrons_per_atom": 1.7, "centre_eV": -1.25, "lower_mark_eV": -3.3, "upper_mark_eV": -0.8}, "S 3p": {"electrons_per_atom": 4.9, "centre_eV": -1.55, "lower_mark_eV": -2.8, "upper_mark_eV": -0.6}}, "shares_within_0.3_eV_of_the_valence_band_top_percent": {"S 3p": 94, "Ba 5d": 3, "Pa 5f": 1, "the rest": 2}, "shares_within_0.3_eV_of_the_conduction_band_bottom_percent": {"Pa 5f": 89, "Ba 5d": 5, "S 3p": 2, "Pa 6d": 2, "the rest": 2}, "shares_of_the_highest_filled_state_percent": {"S 3p": 98, "the rest": 2}, "shares_of_the_lowest_empty_state_percent": {"Pa 5f": 78, "Ba 5d": 13, "Pa 6d": 3, "S 3p": 2, "the rest": 3}}, "ground_state": {"method": "r²SCAN+rVV10", "program": "our DFT code", "energy_above_hull_meV_per_atom": 1, "magnetic_order": "none"}, "notes_on_the_results": {"notes": ["Part of Pa 6d lies far down, among the s bands, which pull its lower mark down to −11.8 eV, and can pull its centre too, which comes out at −4.33 eV, so neither is given as a value.", "The highest energy at which Cs 5p holds most of the states is −7.60 eV, and the next band begins 3.40 eV above that. The highest energy at which Ba 5p holds most of the states is −12.05 eV, with no empty range between that and the next filled states."]}, "run_times": {"this_property": ["Our DFT code, r²SCAN+rVV10 single point with density of states, 2 runs (9 atoms, 5×5×5 k-mesh, 12×12×12 k-mesh for the density of states): 27 to 44 s each on 16 vCPUs (Intel Xeon).", "Of these, the runs added for the analysis of the shells (methods run: r²SCAN+rVV10) used 7.2 vCPU-minutes.", "Of these, the runs added for the analysis of the band edges (methods run: r²SCAN+rVV10) used 12 vCPU-minutes.", "A calculation may also rest on runs that weren't added for it."]}}